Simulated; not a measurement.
{"formula": "La2Co2Ga", "space_group": "P4/mbm", "property": "magnetic ground state among collinear orders", "method": {"name": "r²SCAN", "program": "dft", "known_error": "On metals of V to Ni other than oxides and halides in our tests, it told rightly whether a magnet has a net moment or is an antiferromagnet in 82 of 96, made strong magnets' net moments 14% too large on average, and gave moments to 13 of 22 that have no magnetic order. Its competing phases and elements may have used any of our builds. Put on one zero, their energies agreed within 0.13 meV per atom in nine of ten, but about one magnetic run in fifty ended in another state."}, "notes": ["The moments are spins alone, and a site's is that within a sphere whose radius is about 0.4 of its atom's shortest bond.", "r²SCAN puts the magnetic metals Cr, Fe and Co too low in energy beside many of their compounds, so one that has been made can seem unstable, most of all where that element is among its competing phases.", "Plain r²SCAN's moments in the antiferromagnetic metals that we tested were about right where the measured ones are large, but 1 to 2 μB too high where those are about 2 μB or less. Plain r²SCAN also gives moments, small or large, to many metals that have no magnetic order."], "caution": "Some of these results are doubtful; see the notes after them.", "structure": {"cell": {"a": 7.116, "c": 4.231}, "sites": [["La", "4g", 0.1835, 0.6835, 0], ["Co", "4h", 0.3902, 0.8902, 0.5], ["Ga", "2b", 0, 0, 0.5]], "relaxed_in": "r²SCAN", "starting_structure": "a calculated one from the Alexandria database"}, "values": {"magnetic_order": "antiferromagnetic", "kind_of_order_is_decided_in_this_method": true, "net_moment_μB_per_formula_unit": 0.0, "site_moments_μB": {"La": [0.05, -0.05], "Co": [1.44, -1.44]}, "list_of_orders": [{"order": "the ground state's order (spins opposed in none of the Co–Co pairs at 2.23 Å, all at 4.10 Å and none at 4.14 Å)", "energy_meV_per_magnetic_atom": -33}, {"order": "spins opposed in none of the Co–Co pairs at 2.23 Å, all at 4.10 Å and all at 4.14 Å", "energy_meV_per_magnetic_atom": -12.6}, {"order": "spins opposed in none of the Co–Co pairs at 2.23 Å, half at 4.10 Å and none at 4.14 Å", "energy_meV_per_magnetic_atom": -8.3}, {"order": "spins opposed in none of the Co–Co pairs at 2.23 Å, half at 4.10 Å and all at 4.14 Å", "energy_meV_per_magnetic_atom": -5.8}, {"order": "parallel spins", "energy_meV_per_magnetic_atom": 0}, {"order": "spins opposed in all of the Co–Co pairs at 2.23 Å, half at 4.10 Å and none at 4.14 Å (1.0 μB on Co)", "energy_meV_per_magnetic_atom": 72}]}, "ground_state": {"method": "r²SCAN", "program": "dft", "energy_above_hull_meV_per_atom": 187}, "notes_on_the_results": {"notes": ["By their coarse meshes of k-points, the list's energies can be several meV off.", "Another structure of this formula, one from Alexandria in space group C2/c, lies 70 meV per atom below the crystal.", "Spins are parallel out to 2.21 Å, and opposed in all of the Co–Co pairs at 4.08 Å and in none at 4.23 Å. The spins form (100) layers 1.6 to 2.0 Å apart, two up and two down.", "This is the lowest state found from 12 collinear starts. The list's distances and energies, per Co, are from rougher runs with fewer k-points, on the structure relaxed from parallel spins. With the two compared states relaxed and with the full k-points, this state lies 38 meV per Co below parallel spins. The list leaves out further states, from +5.9 up."]}}